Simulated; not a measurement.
{"formula": "BaIr2Si2", "space_group": "I4/mmm", "property": "Mössbauer parameters", "of": {"nucleus": "193Ir"}, "method": {"name": "r²SCAN", "program": "dft", "known_error": "These runs use's own PAW data, which differ from the ground state's."}, "notes": ["Spin–orbit coupling is left out, which can move the gradients at and beside Ir. In our tests it moved some heavy elements' by next to nothing, and Bi's in Bi₂Se₃ by over half."], "caution": "The crystal's structure or ground state is in some doubt; see the notes after the results.", "values": {"sites": {"Ir": {"isomer_shift_mm_per_s": -0.09, "quadrupole_splitting_mm_per_s": 1.69, "Vzz_1e21_V_per_m2": 11.0, "asymmetry": 0, "Vzz_axis": "along c"}}}, "structure": {"cell": {"a": 4.119, "c": 12.096}, "sites": [["Ba", "2a", 0, 0, 0], ["Ir", "4d", 0, 0.5, 0.25], ["Si", "4e", 0, 0, 0.3471]], "relaxed_in": "r²SCAN", "starting_structure": "a calculated one from the Open Quantum Materials Database"}, "ground_state": {"method": "r²SCAN", "program": "dft", "energy_above_hull_meV_per_atom": 57, "magnetic_order": "none"}, "notes_on_the_results": {"notes": ["The parameters are for atoms at rest. Velocities are for the γ ray of 73 keV. The splitting has the sign of eQVzz, for the ground level's tabulated quadrupole moment Q of +751 mb (Stone, IAEA, INDC(NDS)-0833, 2021).", "By Löwdin's projections in the DFT code, Ir's d orbitals hold 8.11 electrons, and dxy + dx²−y² − (dxz + dyz)/2 − dz² is −0.24, with z along the axis of Vzz. These counts move charge from anions to cations, so they compare only between sites with like neighbours, and to about 0.03 electron. A positive imbalance makes Vzz more positive, but uneven p orbitals, which aren't counted, often outweigh it.", "The isomer shift is against Ir metal, from the density at the nucleus by a straight line that is fitted to the measured shifts of 7 sites. So few sites make the known error itself unsure, and five of them are complex ions, which we calculated in salts of our own choice.", "The remaining notes are on the crystal's structure and ground state.", "The crystal lies 57 meV per atom above another structure of this formula, one from the Materials Project in space group P2_1/c."]}, "run_times": {"this_property": ["r²SCAN single point with electric field gradients (5 atoms, 4,000 k-points): 59 s on 4 vCPUs (Intel Xeon).", "r²SCAN single point with electric field gradients on a coarser k-mesh as a check (5 atoms, 1,944 k-points): 44 s on 4 vCPUs (Intel Xeon).", "r²SCAN single point (5 atoms, 864 k-points): 11 s on 4 vCPUs (Intel Xeon).", "Together these used 7.6 vCPU-minutes."]}}